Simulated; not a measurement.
{"formula": "Sr5AgGa2", "space_group": "I4/mcm", "property": "surface energy and work function", "of": {"face": "(1 0 1)", "terminations": ["Sr, with Ag at 0.49 Å beneath it as cut", "Ga, with Sr at 0.56 Å and Sr at 0.80 Å beneath it as cut"]}, "method": {"name": "r²SCAN on a slab", "program": "dft", "known_error": "In our r²SCAN tests, work functions were 0.2 eV too low on average and up to 0.7 (37 faces of 16 crystals), and five elements' mean surface energies within 21% of measurement; compounds' are untested."}, "notes": ["The surface stress is rough: in our test on one face of a metal, it went from 0.8 to 1.9 N/m with the mesh and the thickness.", "The slab's two sides differ, so its energy and stress are their means, and any pair of numbers is in the order of the terminations.", "The slab is bare and stoichiometric. A learned potential (PET-OMat) chose its cut and starting positions, from which r²SCAN relaxed it, with its middle held. A reconstruction may have been missed, and no other thickness was tried."], "caution": "Some of these results are doubtful; see the notes after them.", "values": {"mean_surface_energy_J_per_m2": 0.58, "work_function_eV": [2.52, 2.79], "mean_tensile_surface_stress_averaged_over_directions_N_per_m": 0.1, "outer_atoms_move_out_from_slab_middle_A": [{"Sr": -0.12}, {"Ga": -0.44}]}, "structure": {"cell": {"a": 8.306, "c": 16.568}, "sites": [["Sr", "4c", 0, 0, 0], ["Sr", "16l", 0.1738, 0.6738, 0.1422], ["Ag", "4a", 0, 0, 0.25], ["Ga", "8h", 0.3925, 0.8925, 0]], "relaxed_in": "r²SCAN", "starting_structure": "a calculated one from the Alexandria database", "slab": {"atoms": 32, "thickness_A": 14.9, "surface_cell": {"a": 8.31, "b": 10.15, "gamma": 114.1}}}, "ground_state": {"method": "r²SCAN", "program": "dft", "energy_above_hull_meV_per_atom": 22, "magnetic_order": "none"}, "notes_on_the_results": {"notes": ["The cut breaks 15.6 Sr–Sr (3.87 to 4.34 Å), 9.1 Sr–Ga (3.36 to 3.49 Å) and 6.5 Sr–Ag (3.55 to 4.14 Å) bonds per nm², for the two new faces together.", "Another cut of this face, which the learned potential puts about as low or lower, wasn't calculated to the end or failed a check."]}, "run_times": {"this_property": ["The learned potential PET-OMat, first guess at the structure, which DFT may not use (16 atoms): 10 s on 4 vCPUs (AMD EPYC).", "The learned potential PET-OMat, screening and relaxations of candidate slabs, 3 runs (at most 112 atoms): from 79 s (1 face) to 5.5 min (14 faces) on 16 vCPUs (AMD EPYC), summing to 8.2 min.", "r²SCAN relaxation in a fixed cell, 6 runs (cell with vacuum): from 52 s (32 atoms, 25 k-points, 4 steps) to 6.5 min (64 atoms, 12 k-points, 7 steps) on 16 vCPUs (Intel Xeon), summing to 16 min.", "r²SCAN single point, 10 runs: from 35 s (32 atoms, 49 k-points, cell with vacuum) to 4.0 min (64 atoms, 24 k-points, cell with vacuum) on 16 vCPUs (Intel Xeon), summing to 21 min.", "Together these used 12 vCPU-hours.", "These runs were for 6 cuts of its faces together."]}}